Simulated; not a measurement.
{"formula": "Sr2PtZn3", "space_group": "Fmmm", "property": "plasma frequency and Fermi velocity", "method": {"name": "r²SCAN", "program": "The DFT code and BoltzTraP2 26.3.1", "known_error": "In our tests on 28 metals, its plasma frequencies missed the measured ones by 13% in the median and were mostly too high, most of all in the magnets Fe and FeSn, at 1.7 and 2.6 times the measured."}, "notes": ["BoltzTraP2 interpolated the bands from 6647 irreducible k-points. The sums over the Fermi surface are at 300 K, without spin–orbit coupling. The plasma frequency is Drude's, unscreened. All electrons are taken to have one mean free path λ, which isn't calculated. Correlations that make electrons heavier are left out."], "values": {"plasma_frequency_eV": 4.68, "rms_fermi_velocity_1e5_m_per_s": 6.77, "resistivity_times_mean_free_path_1e-16_ohm_m2": 16.9, "lowest_plasma_frequency_eV": 3.28, "highest_plasma_frequency_eV": 5.25, "resistivity_times_mean_free_path_along_best_axis_1e-16_ohm_m2": 13.8, "resistivity_times_mean_free_path_along_worst_axis_1e-16_ohm_m2": 29.7}, "structure": {"cell": {"a": 8.496, "b": 8.923, "c": 15.288}, "sites": [["Sr", "8f", 0.25, 0.25, 0.25], ["Sr", "8g", 0.2441, 0, 0], ["Pt", "8i", 0, 0, 0.1656], ["Zn", "8i", 0, 0, 0.331], ["Zn", "16m", 0, 0.2481, 0.0843]], "relaxed_in": "r²SCAN", "starting_structure": "a calculated one from the Alexandria database"}, "ground_state": {"method": "r²SCAN", "program": "dft", "energy_above_hull_meV_per_atom": 23, "magnetic_order": "none"}, "notes_on_the_results": {"notes": ["The plasma frequency is 5.25 eV along c, 5.22 along b and 3.28 along a, with a root mean square of 4.68. On their own k-mesh, these sums have 0.44 states per eV and atom at the Fermi level.", "The resistivity times λ is 13.8 × 10⁻¹⁶ Ω m² along b, 14.0 along c and 29.7 along a, with a harmonic mean of 16.9."]}, "run_times": {"this_property": ["r²SCAN single point with band energies, 16 runs (12 atoms, 189 k-points): from 13 s (bands at 54 k-points) to 68 s (bands at 1,330 k-points) on 16 vCPUs (AMD EPYC), summing to 12 min.", "BoltzTraP2, band interpolation and Boltzmann transport, 5 runs (12 atoms, 7 bands): from 4 s (54 irreducible k-points) to 28 s (2,293 irreducible k-points) on 4 vCPUs, summing to 54 s.", "BoltzTraP2, band interpolation and Boltzmann transport (12 atoms, 7 bands, 6,647 irreducible k-points): 2.3 min on 32 vCPUs (Intel Xeon).", "Together these used 4.4 vCPU-hours."]}}